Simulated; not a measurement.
{"formula": "Sc5Pd2", "space_group": "Ibam", "property": "relaxed structure and formation energy", "method": {"name": "r²SCAN", "program": "dft", "known_error": "On alloys and other crystals with few anions or none in our tests, it missed measured formation enthalpies by 0.05 eV per atom and volumes by 1.5% on average. Its competing phases and elements may have used any of our builds. Put on one zero, their energies agreed within 0.13 meV per atom in nine of ten, but about one magnetic run in fifty ended in another state."}, "notes": ["A learned potential took the relaxation's first steps, and DFT finished it. No distortion of lower symmetry was looked for, except any that an order of spins or orbitals brings, so the crystal may be unstable against one.", "The hull is built from a list of measured and predicted phases of these elements, in the same method. Most of those were relaxed by a learned potential and then loosely by DFT, which in a few left the potential's cell as it was.", "In our tests the cohesive energies of 22 transition metals missed by 0.4 eV per atom on average, and a compound carries its elements' errors in proportion.", "The states at the Fermi level are averaged over about 0.1 eV.", "A label such as Sc1 counts that element's sites, in the structure's order.", "The formation energy is relative to hcp Sc (ferromagnetic in r²SCAN, unlike the real metal; the moments lower that metal by about 40 meV per Sc atom) and fcc Pd (ferromagnetic in r²SCAN, unlike the real metal; the moments lower that metal by about 10 meV per Pd atom)."], "values": {"formation_energy_eV_per_atom": -0.515, "energy_above_hull_meV_per_atom": 53, "cohesive_energy_eV_per_atom": 4.56, "band_gap_eV": 0.0, "states_at_fermi_level_per_eV_per_atom": 0.97, "unenhanced_sommerfeld_coefficient_mJ_per_K2_per_mol_of_atoms": 2.28, "density_g_per_cm3": 4.96, "volume_Å3_per_atom": 20.91, "magnetic_order": "none", "dimensions_of_bonding": 3, "is_polar": false, "nearest_neighbours_Å": {"Sc–Pd": 2.61}, "neighbours": {"Sc1": "4 Pd at 2.89 Å and 8 Sc (4 at 3.10, 2 at 3.15 and 2 at 3.19 Å) [distorted cuboctahedron]", "Sc2": "4 Pd (2 at 2.71 and 2 at 3.09 Å, the nearest two 117° apart) and 9 Sc at 3.15 to 3.42 Å", "Sc3": "4 Pd (1 at 2.61, 1 at 3.06 and 2 at 3.29 Å) and 9 Sc at 3.10 to 3.70 Å", "Pd": "10 Sc at 2.61 to 3.29 Å"}, "lowest_mixture_of_other_formulas": [{"formula": "Sc2Pd", "space_group": "Fd-3m", "share_of_atoms": 0.857, "formation_energy_eV_per_atom": -0.662, "structure_is_from": "the Materials Project"}, {"formula": "Sc", "share_of_atoms": 0.143}], "energy_above_that_mixture_meV_per_atom": 53}, "structure": {"cell": {"a": 6.587, "b": 13.953, "c": 6.37}, "sites": [["Sc", "4a", 0, 0, 0.25], ["Sc", "8g", 0, 0.2257, 0.25], ["Sc", "8j", 0.1428, 0.411, 0], ["Pd", "8j", 0.2461, 0.6246, 0]], "relaxed_in": "r²SCAN", "before_relaxation": {"source": "a calculated one from the Alexandria database", "space_group": "Ibam", "cell": {"a": 6.636, "b": 13.954, "c": 6.354}, "sites": [["Sc", "4a", 0, 0, 0.25], ["Sc", "8g", 0, 0.2261, 0.25], ["Sc", "8j", 0.1445, 0.4111, 0], ["Pd", "8j", 0.2444, 0.6242, 0]]}}, "notes_on_the_results": {"notes": ["Another structure of this formula, one from Alexandria in space group Cccm, lies 13 meV per atom below the crystal. That structure has a formation energy of −0.527 eV per atom and 20.8 Å³ per atom, and is listed with 14 atoms in its primitive cell. On its own mesh of k-points, that structure's gap is zero in r²SCAN.", "No lower state came from starting with parallel or opposed spins."]}, "run_times": {"relaxation_and_ground_state": ["The learned potential PET-MAD, first guess at the structure, which DFT may not use (14 atoms): 13 s on 4 vCPUs (Intel Xeon).", "r²SCAN single point, 3 runs (14 atoms): from 17 s (120 k-points, light settings) to 59 s (32 k-points, spin-polarised) on 4 vCPUs (Intel Xeon), summing to 94 s.", "r²SCAN single point, 19 runs: from 7 s (14 atoms, 120 k-points, spin-polarised, light settings) to 39 s (28 atoms, 64 k-points, spin-polarised, light settings) on 16 vCPUs, summing to 5.8 min.", "r²SCAN relaxation (14 atoms, 128 k-points, 6 steps): 8 s on 16 vCPUs (AMD EPYC).", "r²SCAN single point with band energies (14 atoms, 147 k-points, bands at 132 k-points): 17 s on 16 vCPUs (Intel Xeon).", "Together these used 1.8 vCPU-hours."]}}